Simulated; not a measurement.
{"formula": "Nb2SnC", "space_group": "P6_3/mmc", "property": "the elastic constants, and the bulk, shear and Young's moduli, in a hybrid", "method": {"name": "small strains in a hybrid, starting from the crystal as relaxed in HSEsol", "program": "dft", "run_in": "HSEsol", "as_run": ["The DFT code strained the relaxed crystal in HSEsol. Its stresses are corrected for a coarse k-mesh by runs of r²SCAN. r²SCAN has next to no gap there, so a second coarse mesh checks that correction."], "in_general": "The crystal is strained slightly along each independent direction, in the hybrid that relaxed it and its own magnetic order. Each cell's atoms are relaxed on a coarse k-mesh, and r²SCAN's change of stress on a fine one corrects for that, except in a magnetic or correlated insulator, or where a strain nearly closes r²SCAN's gap. The moduli are Hill's means at 0 K. The DFT code relaxes the crystal and each strained cell's atoms, and gives the stresses. Our own scripts combine them and fit the constants.", "caveats": ["Those differ slightly, which adds to the error of any difference between the runs, and can by itself fail a check."]}, "values": {"bulk_modulus_in_GPa": 193, "shear_modulus_in_GPa": 99, "Young's_modulus_in_GPa": 254}, "structure": {"cell": {"a": 3.225, "c": 13.623}, "sites": [["Nb", "4f", "1/3", "2/3", 0.5828], ["Sn", "2c", "1/3", "2/3", 0.25], ["C", "2a", 0, 0, 0]], "relaxed_in": "HSEsol", "starting_structure": "a calculated one from the Materials Project"}, "notes_on_the_results": {"notes": ["The DFT code strained the relaxed crystal in HSEsol. Its stresses are corrected for a coarse k-mesh by runs of r²SCAN. r²SCAN has next to no gap there, so a second coarse mesh checks that correction.", "Elastic constants in GPa (atoms relaxed under strains of about 2%, x along a and y in the plane of a and b): C₁₁ = 300, C₁₂ = 115, C₁₃ = 151, C₃₃ = 305, C₄₄ = 127.", "A polycrystal, by Hill's mean: bulk modulus 193 GPa, shear modulus 99.3 GPa, Young's modulus 254 GPa, Poisson's ratio 0.28.", "With 243 k-points on the coarse mesh in place of 128, the bulk and shear moduli are 193 and 99.0 GPa, and single strains' stiffnesses move by up to 1%.", "Held at HSEsol's lattice and not its own, and with its atoms relaxed, r²SCAN gives a bulk modulus of 204 GPa and a shear modulus of 94.5 GPa."], "on_the_method": {"caveats": ["With 243 k-points on the coarse mesh in place of 128, the bulk and shear moduli are 193 and 99.0 GPa, and single strains' stiffnesses move by up to 1%."]}}, "run_times": {"this_calculation": ["r²SCAN relaxation in a fixed cell for the elastic constants, 5 runs (8 atoms, 2,205 k-points): from 10 s (3 steps) to 3.0 min (5 steps) on 16 vCPUs, summing to 5.9 min.", "HSEsol relaxation in a fixed cell for the elastic constants, 4 runs (8 atoms, 128 k-points): from 39 s (4 steps) to 5.0 min (5 steps) on 16 vCPUs, summing to 8.2 min.", "r²SCAN single point for the elastic constants, 8 runs (8 atoms): from 4 s (128 k-points) to 8 s (243 k-points) on 4 vCPUs, summing to 45 s.", "r²SCAN single point for the elastic constants, 2 runs (8 atoms, 2,205 k-points): 11 to 12 s each on 4 vCPUs (AMD EPYC).", "r²SCAN single point for the elastic constants, 2 runs (8 atoms, 2,205 k-points): 13 to 33 s each on 16 vCPUs.", "HSEsol single point for the elastic constants, 4 runs (8 atoms, 243 k-points): 31 to 72 s each on 16 vCPUs (AMD EPYC), summing to 3.8 min.", "Together these used 5.0 vCPU-hours."]}}